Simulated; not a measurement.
{"material": "GaSe on WTe₂", "family": "stacked monolayers of unlike semiconductors", "design": {"first": "WTe2", "second": "GaSe"}, "what": "The band offsets of one monolayer on another. The barrier for an electron is the second sheet's conduction edge less the first's, and for a hole the first's valence edge less the second's. Where a sheet's two faces are of different elements, the one named last faces the other sheet. A polar sheet's free structure may be given either way up. No sheet's stability was tested. Structures are Cartesian, in Å.", "method": "Each free sheet is relaxed in r²SCAN+rVV10 within its structure type, after a rough relaxation in PBEsol. Its band edges against the vacuum are HSE06's, with r²SCAN's shift by spin–orbit coupling. A slightly strained common cell, relaxed in r²SCAN+rVV10, adds the dipole that joining makes. It stands for a twisted or incommensurate stack, on which the spacing and binding depend. The sheets' mixing of states and screening of each other are left out, as are excitons, and an alloy is one ordered cell. All is in VASP, without spin polarisation.", "check_against_measurements": {"summary": "No barrier for electrons was scored against a measurement in this family. Five between dichalcogenides of Mo, W or Pt were missed by 0.07 eV on average (Baranowski 2017, Li 2021, Catanzaro 2023, Zhao 2024, Zhang 2025). The one that was found for another sheet, from MoS₂ into BN, is converted from two measurements for holes that disagree (Xing 2020, Huberich 2026), and the calculation is 1.3 eV under their mean. The barrier for holes failed its check, mostly through doubtful measurements that it missed by up to 2.8 eV, as from WSe₂ into SnS₂ (Zribi 2019). It was 0.4 to 0.5 eV too small into BN from three dichalcogenides (Ulstrup 2019, Sushko 2020, Magorrian 2022), and 0.4 too large from MoSe₂ into PbI₂ (Xiao 2020). From WS₂ into GaS it is 0.97 eV, against 0.58 for stoichiometric GaS and 0.92 for a sulphur-poor film (Lu 2021). The least change below is a guess from those misses. No binding energy was checked.", "properties": {"barrier for electrons": {"bar": "unchecked", "least_change_taken_as_resolved": "0.6 eV"}}, "failed": {"barrier for holes": "an error in a change of 1.12 eV, against a bar of 0.35 and 1.07 for predicting no change, mostly through three doubtful measurements among nine"}}, "warnings": ["This is the prismatic form of WTe₂. The monolayer that is grown has the distorted 1T′ structure instead, with a far smaller gap (Tang et al., arXiv:1703.03151)."], "caution": "Some of these results are doubtful; see the notes after them.", "first": {"name": "WTe2", "formula": "WTe2", "structure_type": "trigonal prisms, like MoS₂", "edges_against_the_facing_vacuum_eV": {"r2SCAN": {"valence": -4.834, "conduction": -3.668}, "HSE06": {"valence": -4.999, "conduction": -3.532}, "HSE06_with_spin_orbit_shift": {"valence": -4.718, "conduction": -3.578}}, "edges_in_this_cell's_zone": ["K", "K"], "gap_eV": 1.139, "least_direct_gap_eV": 1.139, "vacuum_rise_from_far_to_facing_side_eV": -0.0, "before_relaxing": {"symbols": ["Te", "W", "Te"], "cell": [[3.6025, 0.0, 0.0], [-1.80125, 3.119857, 0.0], [0.0, 0.0, 17.598054]], "positions": [[-0.0, 2.079904, 7.0], [0.0, 0.0, 8.799027], [-0.0, 2.079904, 10.598054]]}, "relaxed": {"symbols": ["Te", "W", "Te"], "cell": [[3.541878, 0.0, 0.0], [-1.770939, 3.067357, 0.0], [0.0, 0.0, 17.598324]], "positions": [[-0.0, 2.044904, 7.0], [-0.0, 0.0, 8.799162], [-0.0, 2.044904, 10.598324]]}}, "second": {"name": "GaSe", "formula": "GaSe", "structure_type": "like GaSe, with pairs of bonded cations", "edges_against_the_facing_vacuum_eV": {"r2SCAN": {"valence": -6.069, "conduction": -3.491}, "HSE06": {"valence": -6.356, "conduction": -3.353}, "HSE06_with_spin_orbit_shift": {"valence": -6.333, "conduction": -3.35}}, "edges_in_this_cell's_zone": ["0.28 Å⁻¹ from Γ", "Γ"], "gap_eV": 2.983, "least_direct_gap_eV": 3.05, "vacuum_rise_from_far_to_facing_side_eV": 0.0, "before_relaxing": {"symbols": ["Se", "Ga", "Ga", "Se"], "cell": [[3.7268, 0.0, 0.0], [-1.8634, 3.227503, 0.0], [0.0, 0.0, 18.655148]], "positions": [[0.0, 2.151669, 7.0], [0.0, 0.0, 8.107574], [0.0, 0.0, 10.547574], [0.0, 2.151669, 11.655148]]}, "relaxed": {"symbols": ["Se", "Ga", "Ga", "Se"], "cell": [[3.751026, 0.0, 0.0], [-1.875513, 3.248484, 0.0], [0.0, 0.0, 18.760122]], "positions": [[-0.0, 2.165656, 7.0], [-0.0, 0.0, 8.164081], [-0.0, 0.0, 10.596041], [-0.0, 2.165656, 11.760122]]}}, "alignment": "type I, with both carriers lowest in WTe₂", "barriers_from_first_into_second_eV": {"electron": 0.231, "hole": 1.612}, "stack": {"principal_strains": [[0.0088, 0.0088], [-0.0086, -0.0086]], "spacing_A": 3.771, "rigid_binding_meV_per_A2": 14.41, "rise_of_second_sheet_by_the_dipole_eV": 0.003, "before_relaxing": {"symbols": ["Te", "W", "Te", "Te", "W", "Te", "Te", "W", "Te", "Te", "W", "Te", "Te", "W", "Te", "Te", "W", "Te", "Te", "W", "Te", "Te", "W", "Te", "Te", "W", "Te", "Te", "W", "Te", "Te", "W", "Te", "Te", "W", "Te", "Te", "W", "Te", "Se", "Ga", "Ga", "Se", "Se", "Ga", "Ga", "Se", "Se", "Ga", "Ga", "Se", "Se", "Ga", "Ga", "Se", "Se", "Ga", "Ga", "Se", "Se", "Ga", "Ga", "Se", "Se", "Ga", "Ga", "Se", "Se", "Ga", "Ga", "Se", "Se", "Ga", "Ga", "Se", "Se", "Ga", "Ga", "Se", "Se", "Ga", "Ga", "Se", "Se", "Ga", "Ga", "Se"], "cell": [[12.882665, 0.0, 0.0], [6.441331, 11.156715, 0.0], [0.0, 0.0, 25.787446]], "positions": [[11.396202, 8.868158, 7.0], [9.909741, 10.298506, 8.799162], [11.396202, 8.868158, 10.598324], [14.864612, 8.00995, 7.0], [13.378151, 9.440297, 8.799162], [14.864612, 8.00995, 10.598324], [5.450357, 7.151741, 7.0], [16.846561, 8.582088, 8.799162], [5.450357, 7.151741, 10.598324], [8.918767, 6.293532, 7.0], [7.432306, 7.72388, 8.799162], [8.918767, 6.293532, 10.598324], [12.387177, 5.435323, 7.0], [10.900716, 6.865671, 8.799162], [12.387177, 5.435323, 10.598324], [2.972922, 4.577114, 7.0], [14.369125, 6.007462, 8.799162], [2.972922, 4.577114, 10.598324], [6.441331, 3.718905, 7.0], [4.954871, 5.149253, 8.799162], [6.441331, 3.718905, 10.598324], [9.909741, 2.860697, 7.0], [8.42328, 4.291044, 8.799162], [9.909741, 2.860697, 10.598324], [13.378151, 2.002488, 7.0], [11.89169, 3.432835, 8.799162], [13.378151, 2.002488, 10.598324], [3.963896, 1.144279, 7.0], [2.477435, 2.574627, 8.799162], [3.963896, 1.144279, 10.598324], [7.432306, 0.28607, 7.0], [5.945845, 1.716418, 8.799162], [7.432306, 0.28607, 10.598324], [17.342047, 10.584576, 7.0], [9.414255, 0.858209, 8.799162], [17.342047, 10.584576, 10.598324], [7.927792, 9.726367, 7.0], [0.0, 0.0, 8.799162], [7.927792, 9.726367, 10.598324], [15.339775, 7.60781, 18.787446], [16.41333, 9.467262, 17.623365], [16.41333, 9.467262, 15.191405], [15.339775, 7.60781, 14.027324], [12.119109, 5.748357, 18.787446], [13.192664, 7.60781, 17.623365], [13.192664, 7.60781, 15.191405], [12.119109, 5.748357, 14.027324], [12.119109, 2.029452, 18.787446], [13.192664, 3.888905, 17.623365], [13.192664, 3.888905, 15.191405], [12.119109, 2.029452, 14.027324], [8.898442, 7.60781, 18.787446], [9.971998, 9.467262, 17.623365], [9.971998, 9.467262, 15.191405], [8.898442, 7.60781, 14.027324], [8.898443, 3.888905, 18.787446], [9.971998, 5.748357, 17.623365], [9.971998, 5.748357, 15.191405], [8.898443, 3.888905, 14.027324], [8.898443, 0.17, 18.787446], [9.971998, 2.029452, 17.623365], [9.971998, 2.029452, 15.191405], [8.898443, 0.17, 14.027324], [5.677776, 5.748357, 18.787446], [6.751332, 7.60781, 17.623365], [6.751332, 7.60781, 15.191405], [5.677776, 5.748357, 14.027324], [5.677777, 2.029452, 18.787446], [6.751332, 3.888905, 17.623365], [6.751332, 3.888905, 15.191405], [5.677777, 2.029452, 14.027324], [12.119108, 9.467262, 18.787446], [6.751332, 0.17, 17.623365], [6.751332, 0.17, 15.191405], [12.119108, 9.467262, 14.027324], [2.45711, 3.888905, 18.787446], [3.530666, 5.748357, 17.623365], [3.530666, 5.748357, 15.191405], [2.45711, 3.888905, 14.027324], [2.457111, 0.17, 18.787446], [3.530666, 2.029452, 17.623365], [3.530666, 2.029452, 15.191405], [2.457111, 0.17, 14.027324], [5.677776, 9.467262, 18.787446], [0.31, 0.17, 17.623365], [0.31, 0.17, 15.191405], [5.677776, 9.467262, 14.027324]]}, "relaxed": {"symbols": ["Te", "W", "Te", "Te", "W", "Te", "Te", "W", "Te", "Te", "W", "Te", "Te", "W", "Te", "Te", "W", "Te", "Te", "W", "Te", "Te", "W", "Te", "Te", "W", "Te", "Te", "W", "Te", "Te", "W", "Te", "Te", "W", "Te", "Te", "W", "Te", "Se", "Ga", "Ga", "Se", "Se", "Ga", "Ga", "Se", "Se", "Ga", "Ga", "Se", "Se", "Ga", "Ga", "Se", "Se", "Ga", "Ga", "Se", "Se", "Ga", "Ga", "Se", "Se", "Ga", "Ga", "Se", "Se", "Ga", "Ga", "Se", "Se", "Ga", "Ga", "Se", "Se", "Ga", "Ga", "Se", "Se", "Ga", "Ga", "Se", "Se", "Ga", "Ga", "Se"], "cell": [[12.882665, 0.0, 0.0], [6.441331, 11.156715, 0.0], [0.0, 0.0, 26.126134]], "positions": [[11.395262, 8.868444, 7.000914], [9.907958, 10.298655, 8.790293], [11.392588, 8.864567, 10.57335], [14.864745, 8.010597, 7.000353], [13.375402, 9.441605, 8.786746], [14.860225, 8.012939, 10.569781], [5.450681, 7.152021, 7.002119], [16.846505, 8.583986, 8.78916], [5.449063, 7.154328, 10.578499], [8.918167, 6.293478, 7.001741], [7.431962, 7.724034, 8.790904], [8.919309, 6.288865, 10.577282], [12.386892, 5.434666, 7.0], [10.899761, 6.864029, 8.786266], [12.389519, 5.432801, 10.567903], [2.973351, 4.576871, 7.000977], [14.370038, 6.008415, 8.784651], [2.97607, 4.581604, 10.572499], [6.441433, 3.718891, 7.002023], [4.957006, 5.150429, 8.788365], [6.442377, 3.719584, 10.581073], [9.909406, 2.860213, 7.002062], [8.423363, 4.289609, 8.789375], [9.91149, 2.858377, 10.579064], [13.378578, 2.001895, 7.001858], [11.892709, 3.430385, 8.787994], [13.382424, 2.002832, 10.576874], [3.963888, 1.144426, 7.00233], [2.478844, 2.574574, 8.789267], [3.965091, 1.145112, 10.58027], [7.432226, 0.286436, 7.001881], [5.945538, 1.717463, 8.789748], [7.428309, 0.286296, 10.579049], [17.342044, 10.584962, 7.002297], [9.413632, 0.858028, 8.790302], [17.340142, 10.586392, 10.57968], [7.927358, 9.726239, 7.002527], [7.3e-05, -0.000385, 8.790443], [7.927237, 9.725276, 10.580661], [15.340193, 7.606711, 19.125405], [16.410634, 9.464135, 17.948978], [16.41152, 9.464919, 15.525893], [15.342533, 7.603783, 14.354008], [12.119457, 5.748462, 19.124589], [13.192917, 7.610396, 17.949929], [13.192604, 7.611217, 15.527727], [12.118016, 5.750959, 14.356408], [12.118905, 2.028151, 19.125486], [13.189354, 3.885593, 17.949242], [13.189217, 3.883985, 15.527443], [12.114445, 2.029502, 14.346838], [8.898408, 7.607301, 19.125476], [9.969692, 9.464333, 17.948917], [9.968188, 9.46425, 15.525334], [8.899013, 7.609967, 14.346289], [8.898615, 3.889268, 19.124374], [9.974209, 5.749868, 17.949475], [9.973014, 5.750311, 15.526264], [8.895527, 3.891931, 14.345591], [8.899256, 0.169848, 19.125056], [9.971251, 2.032056, 17.949328], [9.971323, 2.032453, 15.524915], [8.901581, 0.170235, 14.345349], [5.678473, 5.748327, 19.124997], [6.751207, 7.609595, 17.949366], [6.750651, 7.610464, 15.524021], [5.678774, 5.744456, 14.34584], [5.677726, 2.028447, 19.126134], [6.748488, 3.88518, 17.948586], [6.747807, 3.88485, 15.525543], [5.67854, 2.027852, 14.343073], [12.119424, 9.467775, 19.123956], [6.754638, 0.172083, 17.949251], [6.755279, 0.172713, 15.525456], [12.12337, 9.470966, 14.351174], [2.457124, 3.888802, 19.123914], [3.533809, 5.748923, 17.949581], [3.534702, 5.74889, 15.526624], [2.453758, 3.885864, 14.352262], [2.457318, 0.169897, 19.124628], [3.531128, 2.031555, 17.949381], [3.531096, 2.030572, 15.524981], [2.457997, 0.170597, 14.344292], [5.678281, 9.467435, 19.123692], [0.312687, 0.171596, 17.949324], [0.313263, 0.171214, 15.523662], [5.678416, 9.46635, 14.344833]]}}, "notes_on_the_results": {"warnings": ["One barrier is too near zero for this method to settle the type of alignment."]}, "run_times": ["r²SCAN+rVV10 relaxation of a free sheet in VASP, on 9×9 k-points, 2 runs (3 to 4 atoms): 290 to 320 s each on 16 vCPUs (AMD EPYC, Intel Xeon).", "r²SCAN and HSE06 bands of a free sheet in VASP, on 18×18 k-points (3 atoms): 364 s on 16 vCPUs (AMD EPYC).", "r²SCAN bands of a free sheet with spin–orbit coupling in VASP, on 36×36 k-points (3 atoms): 452 s on 16 vCPUs (AMD EPYC).", "r²SCAN and HSE06 bands of a free sheet in VASP, on 12×12 k-points (4 atoms): 232 s on 16 vCPUs (AMD EPYC).", "r²SCAN bands of a free sheet with spin–orbit coupling in VASP, on 24×24 k-points (4 atoms): 278 s on 16 vCPUs (AMD EPYC).", "r²SCAN+rVV10 search for the stack's spacing in VASP, on 2×2 k-points (87 atoms): 10,420 s on 60 vCPUs (AMD EPYC).", "r²SCAN+rVV10 relaxation of the stack in VASP, on 2×2 k-points (87 atoms): 2,192 s on 60 vCPUs (AMD EPYC).", "r²SCAN+rVV10 energy and dipole of the stack in VASP, on 2×2 k-points (87 atoms): 958 s on 60 vCPUs (AMD EPYC).", "r²SCAN+rVV10 energy and dipole of the stack's lower sheet in VASP, on 2×2 k-points (39 atoms): 449 s on 60 vCPUs (Intel Xeon).", "r²SCAN+rVV10 energy and dipole of the stack's upper sheet in VASP, on 2×2 k-points (48 atoms): 818 s on 60 vCPUs (AMD EPYC)."]}